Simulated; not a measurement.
{"defect": "interstitial H", "place": "0.4 Å into the amorphous Al₂O₃ from interface 2, the C face, (000-1), of 4H-SiC under Al₂O₃", "stack": "Al₂O₃ on 4H-SiC(0001)", "series": ["interstitial H in a stack of Al₂O₃ on 4H-SiC(0001), by its depth at interface 2, the C face, (000-1), of 4H-SiC under Al₂O₃"], "model": "The clean cell has 285 atoms and is 11.1 × 11.1 Å in the plane. It repeats 12 Å of 4H-SiC and 12 Å of amorphous Al₂O₃, with no vacuum. The cell is a periodic stack of 12 Å of 4H-SiC(0001), at its own r²SCAN lattice in the plane, and 12 Å of amorphous Al₂O₃, of about 3.1 g/cm³. The channel's two faces have 13 Si–O, 7 C–Al, 6 C–O, 2 C–H and 2 Si–H bonds. The film has just enough oxygen to close every shell. The learned potentials NEP89 and PET-MAD melted the film and cooled it over about 90 ps, with restraints that kept the faces' chosen bonds, the layers and a small dipole, and kept it from crystallising. It was chosen from several such quenches for a clean gap and a weak field in the channel, in r²SCAN. r²SCAN made and undid 12 defects in it, to let it settle, and relaxed its atoms and its period. A real interface has many local structures, and this is only one model. The disorder of so small a cell leaves a built-in field of about 0.9 V/nm in the film, in HSE06, which shifts its levels with depth.", "method": "Plane-wave PAW DFT in our DFT code, with waves that fade out about a cutoff of 510 eV and end at 561, the one k-point (¼, ¼, ¼) and 0.01 eV of Gaussian smearing. The meta-GGA r²SCAN and the screened hybrid HSE06 each relaxed all the atoms, at a fixed lattice. The learned potential PET-MAD, which knows no charge, relaxed 74 starts near this site and proposed 28 forms. Rough neutral single points, and then the relaxed states' orbitals, suggested which charges could be stable with the Fermi level between about -1.6 and 3.3 eV on HSE06's scale below. No charge past ±4 was tried, nor past ±2 in a cell that differs from the clean one only by an O atom or an added H. r²SCAN relaxed the likeliest forms, and some that were built by rule, with the charge +1, 0, −1 or −2. In each charge that it held, it also relaxed any new form among the lowest two that another learned potential found from those forms and 32 or more distortions. That search had two rounds, whose starts and forms are counted together, repeats included. The second had more and other distortions, and handed up to twice as many forms to r²SCAN. HSE06 relaxed the lowest of them and further starts, with the charge +1, 0 or −1. Each charge's lowest state was then solved again, in every functional, with a free spin and a search for lower electronic states. A charge counts only if it stays at the defect. Its periodic images are removed by this study's own solution of Komsa and Pasquarello's model, with a Gaussian charge and a fitted dipole between layers of calculated permittivity, lined up at the far atoms. As a check, HSE06 relaxed each state again in a cell of twice the area, without that search. A layer's band edges are calculated apart, in the same functional on a k-mesh, and lined up by the potential at its inner atoms. They are the bulk material's, and lack a thin layer's confinement, though a monolayer's are those of the lone sheet. A crystal's have r²SCAN's shift from spin–orbit coupling, which nothing else has, and a glass's lie in the tails of its bands. No energy has vibrations or temperature.", "known_errors": "Against 10 measured levels of dangling bonds at Si and SiC under SiO₂, HSE06 was 0.58 eV off on average (28% of the gap). That failed our check, as it did no better between like cases than predicting no change. On Si its +1/0 levels were on average 0.31 eV too low (28%), and its 0/−1 levels 0.13 eV too high (12%). On SiC those of a C adatom over a second-layer C, which may not be the measured centre, were 2.01 eV too high (62%). On the hollow site, which was tried afterwards, its +1/0 level was 0.43 eV too low (13%), and its 0/−1 level 0.92 eV too high (28%). Against 46 measured levels of main-group defects in bulk crystals, placed in the middle of such stacks' channels, HSE06 gave a value for 43, and was 0.13 eV off on average (7% of the gap). That missed our marks, but beat predicting no change between like cases. Against 24 measured levels of transition metals placed likewise, HSE06 was 0.18 eV off on average (13% of the gap). That passed our check. Against 9 measured levels in insulators, which are less surely assigned, HSE06 gave a value for 7, and was 0.54 eV off on average (8% of the insulator's calculated gap), mostly too low. That missed our marks, but beat predicting no change between like cases. Against 36 measured valence offsets at insulators, HSE06 was 0.73 eV off on average (36% of their size), mostly too low. That missed our marks, but beat predicting no change between like cases. HSE06's isotropic hyperfine couplings were a median of 22% from 9 measured ones. That missed our marks, but beat predicting no change between like cases. This stack's HSE06 barrier for holes from 4H-SiC into amorphous Al₂O₃, at its (0001) face, is 0.25 eV (14%) under one laboratory's measurement. This stack's HSE06 barrier for electrons from 4H-SiC into amorphous Al₂O₃, at its (0001) face, is 0.89 eV (57%) under one laboratory's measurement. A 4×4 k-mesh moved r²SCAN's formation energies of seven defects by up to 0.03 eV (about 1%) in a stack on Si that is 12 Å wide, and a Si vacancy's by 0.18 eV (about 5%) in one of 11 Å. The search for forms had one round unless the method says two, and it can miss a lower one, above all in a glass. After one round, a harder search put some charge over 0.1 eV lower in r²SCAN in 18 of 70 random defects, by 0.55 eV on average (19% of those formation energies) and up to 1.3. After two, a third round did so in 8 of 50 others, by 0.47 eV on average (23% of those formation energies) and up to 1.0. A state with fewer than two unpaired electrons had our DFT code's light search for lower electronic states, and its standard one lowered none of 180 such states. In 139 defects, VASP's r²SCAN levels on the same structures differed by 0.02 eV on average (0.8% of the first layer's HSE06 gap).", "notes": ["In HSE06 these atoms have left their sites in the clean stack, by up to 2.0 Å: in charge −1, O170 and O282. The energies and levels of such a charge include that rearrangement.", "In HSE06's charge 0 the H is no atom or hydride, but still a proton on an anion, and each electron beyond charge +1 lies on the stack's own atoms beside it.", "The defect may have further levels in its own layer's wider gap, since a charge whose orbital lies in the bands of 4H-SiC can't be kept on it here.", "In HSE06 the conduction band of amorphous Al₂O₃ reaches into the gap of 4H-SiC, to 3.03 eV, so a level or a Fermi level over that lies in that band.", "At a level outside the gap of 4H-SiC, one of the two charges would in time give its carrier to those bands. It stays at the defect here, since this thin cell's gap is wider or its own atoms hold it."], "conventions": "Edges, levels and orbitals count from each functional's own valence edge of 4H-SiC, where that layer comes nearest to the defect. A formation energy has the Fermi level there, and exchanges atoms with H₂ molecules. Atoms keep their numbers in the clean stack. The near atoms' places count from the defect's centre, with z across the layers. Each is at its periodic image nearest that, so a bond may cross the cell's edge. An IAO charge is an atom's charge in our DFT code's intrinsic atomic orbitals. A distortion includes any shift of whole layers against each other, which so small a cell can exaggerate.", "band_edges_eV": {"HSE06": {"4H-SiC": {"valence": 0.0, "conduction": 3.13}, "amorphous Al₂O₃": {"valence": -2.41, "conduction": 3.03}}, "HISS": {"4H-SiC": {"valence": 0.0, "conduction": 3.67}, "amorphous Al₂O₃": {"valence": -2.74, "conduction": 3.77}}, "TASK": {"4H-SiC": {"valence": 0.0, "conduction": 2.96}, "amorphous Al₂O₃": {"valence": -2.22, "conduction": 3.9}}, "r²SCAN": {"4H-SiC": {"valence": 0.0, "conduction": 2.6}, "amorphous Al₂O₃": {"valence": -1.97, "conduction": 2.4}}, "G₀W₀ from HSE06, in the bulk crystal, on HSE06's scale, with no like correction to the defect's levels": {"known_error": "G₀W₀'s edges aren't shown to be better than the hybrids'. It has no vertex terms or vibrations, its gap of Si is 1.41 eV, or 26% over the 1.12 measured at room temperature, and a start from r²SCAN made seven crystals' gaps 6 to 15% narrower.", "4H-SiC": {"valence": -0.68, "conduction": 3.01}}}, "lowest held charges as the Fermi level rises through the gap of 4H-SiC": {"HSE06": ["+1", "−1"], "HISS": ["+1", "−1"], "TASK": ["−1"], "r²SCAN": ["−1"]}, "charge_transition_levels": [{"charges": "+1/0", "eV": {"HSE06": 2.43, "HISS": 2.8, "TASK": 1.84, "r²SCAN": 1.76}, "against 4H-SiC": {"in the gap": ["HSE06", "HISS", "TASK", "r²SCAN"]}, "in_HSE06": {"both_charges_can_be_the_lowest": false, "mass_weighted_distortion_angstrom_root_u": 13.8, "note": "The two charges differ in their bonds, so the distortion and any relaxation energy include that rebonding, which may have a barrier.", "from the edges of 4H-SiC, eV": {"over_valence": 2.43, "under_conduction": 0.71}, "from the edges of amorphous Al₂O₃, eV": {"over_valence": 4.83, "under_conduction": 0.6}, "eV in a cell of twice the area": 2.48}}, {"charges": "+1/−1", "eV": {"HSE06": 0.5, "HISS": 0.85, "TASK": -0.16, "r²SCAN": -0.02}, "against 4H-SiC": {"in the gap": ["HSE06", "HISS"], "under the valence edge": ["TASK", "r²SCAN"]}, "in_HSE06": {"both_charges_can_be_the_lowest": true, "mass_weighted_distortion_angstrom_root_u": 17.3, "note": "The two charges differ in their bonds, so the distortion and any relaxation energy include that rebonding, which may have a barrier.", "from the edges of 4H-SiC, eV": {"over_valence": 0.5, "under_conduction": 2.64}, "from the edges of amorphous Al₂O₃, eV": {"over_valence": 2.91, "under_conduction": 2.53}, "eV in a cell of twice the area": 0.53}}, {"charges": "0/−1", "eV": {"HSE06": -1.43, "HISS": -1.11, "TASK": -2.15, "r²SCAN": -1.8}, "against 4H-SiC": {"under the valence edge": ["HSE06", "HISS", "TASK", "r²SCAN"]}, "in_HSE06": {"both_charges_can_be_the_lowest": false, "mass_weighted_distortion_angstrom_root_u": 12.9, "note": "The two charges differ in their bonds, so the distortion and any relaxation energy include that rebonding, which may have a barrier.", "from the edges of 4H-SiC, eV": {"over_valence": -1.43, "under_conduction": 4.56}, "from the edges of amorphous Al₂O₃, eV": {"over_valence": 0.98, "under_conduction": 4.46}, "at the fixed atoms of charge 0": {"vertical_level_eV": 2.11, "relaxation_energy_eV": 3.54}, "eV in a cell of twice the area": -1.43}}], "U = E(q+1) + E(q−1) − 2E(q), in eV, by q": {"0": {"HSE06": -3.85, "HISS": -3.92, "TASK": -4.0, "r²SCAN": -3.57}}, "charge_states": [{"charge": "+1", "formation_energy_eV": {"HSE06": -1.39, "HISS": -1.78, "r²SCAN": -0.92}, "in_HSE06": {"net_spin_moment_mu_B": 0, "atoms": [{"atom": "H286", "bonds_angstrom": {"C7": 1.086}, "iao_charge": 0.17}, {"atom": "C7", "bonds_angstrom": {"H286": 1.086, "O170": 1.445, "Si19": 1.891, "Si23": 1.922}, "bond_angles_degrees": [100.0, 101.9, 105.8, 107.4, 117.5, 121.3], "iao_charge": -0.49, "iao_charge_in_the_clean_stack": -0.56}, {"atom": "Si24", "bonds_angstrom": {"O170": 1.756, "C12": 1.816, "C39": 1.875, "C8": 1.875}, "bond_angles_degrees": [88.1, 94.6, 109.1, 113.5, 121.6, 128.7], "iao_charge": 1.21, "iao_charge_in_the_clean_stack": 1.03}], "new_bonds_angstrom": {"C7–H286": 1.09, "Si24–O170": 1.76, "Al176–O282": 2.29}, "broken_bonds_angstrom": {"C7–Si24": 2.63}, "largest_move_of_a_host_atom_angstrom": {"within 5 Å": 0.95, "beyond": 0.22}, "included_correction_for_periodic_images_eV": 0.11, "near_atoms_angstrom": {"O170": [0.28, 0.6, 0.54], "C7": [0.13, -0.76, 1.03], "H286": [-0.03, -1.37, 0.15], "Al207": [-0.49, 1.33, -1.0], "O282": [-0.51, -0.31, -1.9], "O206": [2.14, -0.29, -1.3], "Si19": [-1.54, -0.86, 1.9], "Si24": [0.78, 1.65, 1.85], "Al270": [0.93, -1.26, -2.22], "Al244": [2.32, 1.48, -0.73], "Si23": [1.61, -1.7, 1.82], "C4": [-2.71, 0.42, 1.22], "O171": [-0.61, 2.99, -0.13], "O178": [-2.1, 1.43, -1.71], "C8": [-0.6, 2.82, 1.36], "O236": [0.09, -2.76, -1.67], "C12": [2.47, 1.87, 1.22], "C39": [0.7, 1.35, 3.7]}}, "change of HSE06's formation energy in a cell of twice the area, eV": -0.08, "higher_forms_without_the_electronic_search": {"r²SCAN": [{"eV_higher": 0.85, "net_spin_moment_mu_B": 0, "new_bonds_angstrom": {"O170–H286": 0.98, "Al207–O212": 1.87}, "broken_bonds_angstrom": {"O170–Al207": 2.37, "Al183–O212": 2.63}}, {"eV_higher": 0.93, "net_spin_moment_mu_B": 0, "new_bonds_angstrom": {"O170–H286": 0.98}}, {"eV_higher": 1.35, "net_spin_moment_mu_B": 0, "new_bonds_angstrom": {"C7–H286": 1.13, "Si23–H286": 1.64}, "broken_bonds_angstrom": {"C7–Si23": 2.63}}, {"eV_higher": 1.44, "net_spin_moment_mu_B": 0, "new_bonds_angstrom": {"O236–H286": 1.01}, "broken_bonds_angstrom": {"Al176–O236": 2.34}}, {"eV_higher": 1.62, "net_spin_moment_mu_B": 0, "new_bonds_angstrom": {"C3–H286": 1.12, "Si19–H286": 1.69}, "broken_bonds_angstrom": {"C3–Si19": 2.31}}, {"eV_higher": 2.1, "net_spin_moment_mu_B": 0, "new_bonds_angstrom": {"O170–Al270": 1.92, "O170–H286": 0.98, "Al207–O212": 1.91}, "broken_bonds_angstrom": {"C7–O170": 2.58, "Al183–O212": 2.71}}]}}, {"charge": "0", "formation_energy_eV": {"HSE06": 1.03, "HISS": 1.03, "r²SCAN": 0.85}, "in_HSE06": {"net_spin_moment_mu_B": 1, "atoms": [{"atom": "H286", "bonds_angstrom": {"O170": 0.981}, "iao_charge": 0.36}, {"atom": "C7", "bonds_angstrom": {"Si19": 1.849, "Si23": 1.855, "Si24": 1.863}, "bond_angles_degrees": [116.3, 116.7, 119.2], "iao_charge": -0.86, "iao_charge_in_the_clean_stack": -0.56}, {"atom": "O170", "bonds_angstrom": {"H286": 0.981, "Al207": 1.791, "Al270": 2.078, "Al244": 2.142}, "bond_angles_degrees": [92.3, 94.6, 98.6, 117.1, 123.3, 124.1], "iao_charge": -0.76, "iao_charge_in_the_clean_stack": -0.65}, {"atom": "Al183", "bonds_angstrom": {"O282": 1.771, "O252": 1.787, "O276": 1.799, "O178": 1.805}, "bond_angles_degrees": [90.3, 94.1, 105.4, 117.4, 122.6, 123.3], "iao_charge": 1.35, "iao_charge_in_the_clean_stack": 1.34}, {"atom": "O212", "bonds_angstrom": {"Al222": 1.773, "Al209": 1.808, "Al207": 1.864}, "bond_angles_degrees": [92.6, 107.2, 151.3], "iao_charge": -0.9, "iao_charge_in_the_clean_stack": -0.92}, {"atom": "Al188", "bonds_angstrom": {"O235": 1.791, "O247": 1.797, "O216": 1.84, "O283": 1.86}, "bond_angles_degrees": [89.5, 93.7, 100.1, 103.5, 112.2, 155.2], "iao_charge": 1.34, "iao_charge_in_the_clean_stack": 1.3}, {"atom": "O219", "bonds_angstrom": {"Al231": 1.77, "Al267": 1.822}, "bond_angles_degrees": [103.4], "iao_charge": -0.91, "iao_charge_in_the_clean_stack": -0.88}], "new_bonds_angstrom": {"O170–Al244": 2.14, "O170–Al270": 2.08, "O170–H286": 0.98, "Al207–O212": 1.86}, "broken_bonds_angstrom": {"C7–O170": 2.52, "Al183–O212": 2.64, "Al188–O219": 2.49}, "largest_move_of_a_host_atom_angstrom": {"within 5 Å": 0.88, "beyond": 0.29}, "hirshfeld_spins": {"C7": 0.52}, "hyperfine_couplings_MHz": [{"atom": "C7", "isotope": "C-13", "isotropic": 62.5, "principal_values": [-0.8, -0.6, 188.7]}, {"atom": "O170", "isotope": "O-17", "isotropic": -56.9, "principal_values": [-85.6, -42.8, -42.4]}, {"atom": "H286", "isotope": "H-1", "isotropic": -31.0, "principal_values": [-65.1, -57.8, 29.8]}, {"atom": "C34", "isotope": "C-13", "isotropic": 22.8, "principal_values": [17.2, 17.5, 33.7]}], "localised_orbitals": [{"eV": 2.0, "spin": "down", "filling": 0.0, "share_on_the_near_atoms": 0.75, "largest_shares": {"C7": 0.43, "H286": 0.12}}], "included_correction_for_periodic_images_eV": 0.0, "near_atoms_angstrom": {"H286": [0.0, 0.0, 0.0], "O170": [0.39, 0.37, -0.82], "C7": [0.26, -0.44, 1.57], "Si24": [0.74, 1.34, 1.85], "Al207": [-0.41, 1.57, -1.87], "Si19": [-1.5, -0.88, 1.91], "Al270": [0.97, -0.99, -2.29], "O178": [-1.96, 0.67, -1.81], "Al244": [2.24, 1.45, -0.85], "C8": [-0.6, 2.61, 1.17], "O236": [0.0, -2.46, -1.59], "O206": [2.47, -0.23, -1.59], "Si23": [1.58, -1.71, 1.85], "O171": [-0.64, 2.9, -0.35], "C4": [-2.74, 0.32, 1.22], "C12": [2.4, 1.75, 1.16], "O282": [-0.01, 0.01, -3.3], "Al183": [-1.78, -0.07, -3.45], "O212": [-0.69, 2.33, -3.55], "O276": [-1.81, -1.87, -3.55], "Al222": [1.04, 2.61, -3.8], "O252": [-2.72, 0.97, -4.55], "O283": [0.94, -5.42, -1.65], "Al209": [-1.46, 2.32, -5.18], "O247": [0.87, 4.4, -3.86], "Al188": [1.98, 5.22, -2.7], "Al231": [3.82, 2.16, -4.59], "O216": [3.32, 5.31, -1.45], "O219": [3.65, 3.73, -3.79], "O235": [2.83, -4.56, -3.86], "Al267": [5.33, 4.43, -3.88]}}, "change of HSE06's formation energy in a cell of twice the area, eV": -0.02, "higher_forms_without_the_electronic_search": {"HSE06": [{"eV_higher": 0.06, "net_spin_moment_mu_B": 1, "new_bonds_angstrom": {"O170–Al270": 1.89, "O170–H286": 0.98, "Al207–O212": 1.9}, "broken_bonds_angstrom": {"C7–O170": 2.56, "Al183–O212": 2.74, "O227–Al249": 2.49}}], "r²SCAN": [{"eV_higher": 0.05, "net_spin_moment_mu_B": 1, "new_bonds_angstrom": {"O170–Al270": 1.89, "O170–H286": 0.99, "Al207–O212": 1.91}, "broken_bonds_angstrom": {"C7–O170": 2.55, "Al183–O212": 2.72, "O227–Al249": 2.51}}, {"eV_higher": 1.58, "net_spin_moment_mu_B": 1, "new_bonds_angstrom": {"C7–H286": 1.1, "Si23–H286": 1.77}, "broken_bonds_angstrom": {"C7–Si23": 2.84}}]}}, {"charge": "−1", "formation_energy_eV": {"HSE06": -0.4, "HISS": -0.08, "r²SCAN": -0.95}, "in_HSE06": {"net_spin_moment_mu_B": 0, "atoms": [{"atom": "H286", "bonds_angstrom": {"C7": 1.094}, "iao_charge": 0.18}, {"atom": "C7", "bonds_angstrom": {"H286": 1.094, "Si19": 1.876, "Si24": 1.877, "Si23": 1.893}, "bond_angles_degrees": [105.1, 105.8, 109.1, 111.3, 111.7, 113.5], "iao_charge": -0.98, "iao_charge_in_the_clean_stack": -0.56}, {"atom": "O170", "bonds_angstrom": {"Al207": 1.831, "Al183": 1.906, "Al270": 1.958, "Al176": 2.269}, "bond_angles_degrees": [88.1, 88.7, 89.0, 96.3, 118.5, 152.5], "iao_charge": -0.87, "iao_charge_in_the_clean_stack": -0.65}, {"atom": "O178", "bonds_angstrom": {"Al207": 1.726, "Al249": 1.809, "Al251": 1.838}, "bond_angles_degrees": [99.8, 125.6, 131.2], "iao_charge": -0.91, "iao_charge_in_the_clean_stack": -0.9}, {"atom": "Al183", "bonds_angstrom": {"O282": 1.776, "O276": 1.834, "O252": 1.842, "O170": 1.906, "O212": 2.044}, "iao_charge": 1.32, "iao_charge_in_the_clean_stack": 1.34}, {"atom": "Al207", "bonds_angstrom": {"O178": 1.726, "O170": 1.831, "O237": 1.847, "O212": 1.951, "O171": 2.01}, "iao_charge": 1.31, "iao_charge_in_the_clean_stack": 1.28}, {"atom": "O282", "bonds_angstrom": {"Al183": 1.776, "Al270": 1.835, "Al254": 1.894}, "bond_angles_degrees": [97.2, 100.2, 161.6], "iao_charge": -0.92, "iao_charge_in_the_clean_stack": -0.93}], "new_bonds_angstrom": {"C7–H286": 1.09, "O170–Al176": 2.27, "O170–Al183": 1.91, "O170–Al270": 1.96, "O178–Al251": 1.84, "Al207–O212": 1.95, "Al254–O282": 1.89}, "broken_bonds_angstrom": {"C7–O170": 3.43, "O178–Al183": 3.31, "Al207–O282": 3.39}, "largest_move_of_a_host_atom_angstrom": {"within 5 Å": 2.06, "beyond": 0.57}, "included_correction_for_periodic_images_eV": 0.07, "near_atoms_angstrom": {"H286": [0.21, -0.41, 0.22], "C7": [0.26, -0.36, 1.32], "O170": [-0.79, -0.16, -1.95], "Si24": [0.73, 1.37, 1.85], "Al207": [-0.68, 1.64, -1.67], "O206": [2.02, -0.26, -1.35], "Si19": [-1.47, -0.81, 1.89], "Al244": [2.3, 1.5, -0.81], "Al270": [0.83, -1.11, -2.53], "Si23": [1.57, -1.63, 1.83], "C8": [-0.56, 2.69, 1.22], "C4": [-2.75, 0.36, 1.24], "O237": [1.08, 2.11, -1.95], "O171": [-0.43, 3.04, -0.25], "O236": [0.06, -2.59, -1.71], "O178": [-2.34, 1.81, -1.23], "C12": [2.4, 1.81, 1.17], "Al176": [-1.85, -2.16, -1.8], "Al249": [-3.44, 0.46, -0.72], "Al183": [-1.35, -0.06, -3.76], "O212": [-0.74, 1.88, -3.6], "O282": [0.35, -0.41, -4.16], "O276": [-1.75, -1.85, -3.64], "Al251": [-3.6, 3.07, -1.68], "O252": [-2.73, 0.83, -4.59], "Al254": [2.04, -0.37, -5.02]}}, "change of HSE06's formation energy in a cell of twice the area, eV": -0.02, "higher_forms_without_the_electronic_search": {"r²SCAN": [{"eV_higher": 1.4, "net_spin_moment_mu_B": 0, "new_bonds_angstrom": {"C7–H286": 1.09, "O170–Al244": 1.84, "O170–Al270": 1.93, "Al188–O237": 1.97, "Al207–O212": 1.8}, "broken_bonds_angstrom": {"C7–O170": 2.95, "Al183–O212": 2.58, "Al188–O219": 2.46, "Al207–O237": 2.72, "Al207–O282": 2.99}}, {"eV_higher": 1.9, "net_spin_moment_mu_B": 0, "new_bonds_angstrom": {"C4–H286": 1.1, "C8–Al207": 2.07, "O171–Al251": 1.99, "O218–Al228": 2.23, "Al222–O282": 1.79, "O247–Al263": 2.03, "Al249–H286": 1.9}, "broken_bonds_angstrom": {"C4–Al249": 2.56, "C8–O171": 2.86, "Al207–O282": 3.19, "Al222–O247": 2.86}}, {"eV_higher": 3.48, "net_spin_moment_mu_B": 0, "new_bonds_angstrom": {"Al246–H286": 1.72, "Al270–H286": 1.62}}, {"eV_higher": 3.55, "net_spin_moment_mu_B": 0, "new_bonds_angstrom": {"O170–Al244": 2.22, "Al176–H286": 1.6}}, {"eV_higher": 3.67, "net_spin_moment_mu_B": 0, "new_bonds_angstrom": {"Al214–H286": 1.62, "Al280–H286": 1.77}}, {"eV_higher": 3.91, "net_spin_moment_mu_B": 0, "new_bonds_angstrom": {"C6–H286": 1.1, "O166–Al263": 2.15, "O184–Al210": 2.15, "Al195–Al214": 2.7, "Al208–O230": 2.14, "Al214–O241": 2.02, "O218–Al228": 2.29, "O226–Al268": 2.1, "Al234–O283": 1.97, "Al277–O283": 2.01}, "broken_bonds_angstrom": {"C6–Al214": 4.03, "O167–Al214": 3.18, "Al188–O283": 3.5}}, {"eV_higher": 4.72, "net_spin_moment_mu_B": 0, "new_bonds_angstrom": {"Si18–H286": 1.65, "Si23–H286": 1.82}}, {"eV_higher": 5.9, "net_spin_moment_mu_B": 0, "new_bonds_angstrom": {"C7–H286": 1.09}, "broken_bonds_angstrom": {"C7–Si23": 2.94}}]}}], "agreement_of_the_functionals": {"formation_energies_of_one_sign": "3 of 3"}, "run_times": ["r²SCAN relaxation in our DFT code, 35 runs (285 to 286 atoms): 49 to 733 s each on 16 vCPUs (AMD EPYC, Intel Xeon, Intel Xeon 6975P-C).", "search of the defect's forms with the learned potential PET-MAD, 2 runs (286 atoms): 641 to 776 s each on 16 vCPUs (AMD EPYC).", "r²SCAN single point with a search for lower states in our DFT code, 5 runs (285 to 286 atoms): 80 to 216 s each on 16 vCPUs (AMD EPYC, AMD EPYC 9755).", "r²SCAN rough single points on the proposed forms in our DFT code, 4 runs (286 atoms): 48 to 137 s each on 16 vCPUs (AMD EPYC, Intel Xeon).", "relaxations with a learned potential, and not DFT, 6 runs (286 atoms): 9 to 16 s each on one shared H100.", "HSE06 relaxation in our DFT code, 5 runs (285 to 286 atoms): 221 to 1,058 s each on 16 vCPUs (AMD EPYC, AMD EPYC 9755, Intel Xeon).", "HSE06 single point with a search for lower states in our DFT code (285 atoms): 33 s on one H200.", "HSE06 single point with a search for lower states in our DFT code, 4 runs (286 atoms): 404 to 1,382 s each on 32 vCPUs (AMD EPYC, Intel Xeon).", "HISS single point with a search for lower states in our DFT code, 3 runs (286 atoms): 414 to 837 s each on 32 vCPUs (AMD EPYC, Intel Xeon).", "HISS single point with a search for lower states in our DFT code (285 atoms): 75 s on one H200.", "TASK single point with a search for lower states in our DFT code, 4 runs (285 to 286 atoms): 85 to 340 s each on 16 vCPUs (AMD EPYC, Intel Xeon).", "HSE06 relaxation in our DFT code, 2 runs (570 to 571 atoms): 29 to 56 s each on one H100.", "HSE06 relaxation in our DFT code, 2 runs (571 atoms): 523 to 729 s each on 32 vCPUs (AMD EPYC)."]}